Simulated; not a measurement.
{"formula": "Y2Si2O7", "space_group": "P2_1/c", "property": "dielectric response", "method": {"name": "r²SCAN perturbation theory, at 0 K", "program": "dft", "known_error": "In our tests against measurements, in r²SCAN, electronic permittivities of main-group and closed-shell compounds were typically 4% too high (65 crystals), and static ones under 20 were 4% off (85, mostly measured at room temperature)."}, "notes": ["The indices and the reflectance, at normal incidence, hold well below the gap and above the vibrations, and the polarisability is by Clausius and Mossotti's relation. A single permittivity is a mean over directions, and the single index and the reflectance follow from the mean electronic permittivity. The principal indices are listed lowest first, and the birefringence is their spread.", "Tensors have x along a and y in the plane of a and b, and a Born tensor is that of the atom at its site's listed position, with a row for each direction of the field. An element's sites are numbered in the structure's order.", "The listed frequencies are harmonic, at Γ and transverse, with each degenerate set given once. Stability away from Γ wasn't calculated.", "The remaining notes are on the crystal's structure and ground state.", "The gap in r²SCAN is typically 20 to 30% too narrow, by our tests."], "values": {"static_permittivity": 9.18, "electronic_permittivity": 3.09, "ionic_permittivity": 6.09, "refractive_index": 1.76, "principal_refractive_indices": [1.723, 1.77, 1.777], "birefringence": 0.055, "reflectance_below_the_gap": 0.075, "electronic_polarisability_Å3_per_formula_unit": 13.9, "static_permittivity_tensor": [[9.23, 0, -0.89], [0, 8.8, 0], [-0.89, 0, 9.51]], "electronic_permittivity_tensor": [[2.97, 0, 0.02], [0, 3.16, 0], [0.02, 0, 3.13]], "born_charges_e": [{"site": "Y", "mean": 3.74, "tensor": [[3.33, -0.07, 0.04], [-0.09, 4.0, 0.12], [0.02, 0.08, 3.91]]}, {"site": "Si", "mean": 3.44, "tensor": [[3.57, -0.01, -0.01], [0.11, 3.4, 0.03], [0.02, -0.07, 3.36]]}, {"site": "O1", "mean": -1.97, "tensor": [[-1.72, 0.64, 0.51], [0.74, -2.44, -0.76], [0.52, -0.77, -1.76]]}, {"site": "O2", "mean": -2.06, "tensor": [[-2.23, -0.64, -0.38], [-0.62, -1.9, 0.13], [-0.4, 0.18, -2.06]]}, {"site": "O3", "mean": -2.07, "tensor": [[-1.91, 0.18, 0.61], [0.13, -2.36, -0.19], [0.63, -0.24, -1.93]]}, {"site": "O4", "mean": -2.07, "tensor": [[-1.9, -0.44, -0.51], [-0.53, -1.92, -0.12], [-0.54, -0.02, -2.4]]}], "infrared_active_frequencies_cm-1": [106, 115, 120, 151, 159, 193, 194, 211, 217, 231, 237, 265, 276, 320, 351, 385, 407, 432, 469, 469, 491, 507, 511, 557, 576, 838, 843, 883, 910, 936, 945, 1088, 1126], "permittivity_that_each_adds": [0.38, 0.0, 0.1, 0.27, 0.04, 0.36, 0.02, 0.24, 0.54, 0.0, 0.71, 0.36, 0.69, 0.67, 0.1, 0.0, 0.01, 0.02, 0.07, 0.0, 0.45, 0.19, 0.01, 0.01, 0.09, 0.0, 0.13, 0.17, 0.3, 0.0, 0.08, 0.05, 0.02], "other_optical_frequencies_cm-1": [68, 114, 127, 179, 189, 206, 209, 227, 254, 275, 323, 325, 336, 364, 405, 412, 416, 431, 477, 485, 510, 571, 658, 658, 900, 907, 912, 937, 942, 955], "highest_polar_longitudinal_frequency_cm-1": 1151}, "measured": ["Measured on Y2Si2O7 (phase not stated): refractive index 1.731 (at 589 nm, least principal value).", "Measured on Y2Si2O7 (phase not stated): refractive index 1.744 (at 589 nm, greatest principal value).", "Measured on Y2Si2O7 (phase not stated): refractive index 1.738 (at 589 nm, middle principal value)."], "structure": {"cell": {"a": 4.701, "b": 10.852, "c": 5.594, "beta": 96.08}, "sites": [["Y", "4e", 0.388, 0.1507, 0.5927], ["Si", "4e", 0.1404, 0.6118, 0.3566], ["O", "2a", 0, 0, 0], ["O", "4e", 0.1179, 0.2018, 0.2512], ["O", "4e", 0.2944, 0.5514, 0.1348], ["O", "4e", 0.3772, 0.6823, 0.5399]], "relaxed_in": "r²SCAN", "starting_structure": "a calculated one from the Materials Project"}, "ground_state": {"method": "r²SCAN", "program": "dft", "energy_above_hull_meV_per_atom": 0, "magnetic_order": "none"}, "notes_on_the_results": {"notes": ["Of the 6.09 that the ions add to the mean permittivity, 0.71 comes from the vibration at 237 cm⁻¹ (kinetic energy 54% O and 40% Y), 0.69 from that at 276 cm⁻¹ (55% O and 36% Y) and 0.67 from that at 320 cm⁻¹ (61% O, 26% Y and 14% Si). The lowest vibration that adds 0.1 or more is at 106 cm⁻¹ (82% O), and adds 0.38. The polar vibrations' mean frequency, weighted by what each adds and taken over inverse squares, is 225 cm⁻¹.", "The lowest optical vibration's kinetic energy is 66% Y, 23% O and 11% Si, and the highest one's 80% O and 19% Si.", "The structure's symmetry forbids piezoelectricity."]}, "run_times": {"this_property": ["r²SCAN DFPT Γ-point phonons, permittivity and Born charges with their ground state (22 atoms, 40 k-points): 9.4 min on 16 vCPUs (AMD EPYC)."]}}